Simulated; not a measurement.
{"formula": "Ni2MnGeO6", "space_group": "R3", "property": "magnetic ground state among collinear orders", "method": {"name": "r²SCAN+U (U = 2.4 eV on Ni and 1.7 eV on Mn)", "program": "dft", "known_error": "On oxides and halides with a U in our tests, it told rightly whether a magnet has a net moment or is an antiferromagnet in 158 of 184, missed measured ordered moments by 0.3 μB on average, and gave an order to 10 of 11 that really have none. Its competing phases and elements may have used one too. Put on one zero, their energies agreed within 0.13 meV per atom in nine of ten, but about one magnetic run in fifty ended in another state."}, "notes": ["The moments are spins alone, and a site's is that within a sphere whose radius is about 0.4 of its atom's shortest bond.", "A label such as Ni1 counts that element's sites, in the structure's order.", "In our tests on oxides, the gap in r²SCAN with a U missed measured ones by 0.5 eV on average, and was about as often too wide as too narrow."], "caution": "Some of these results are doubtful; see the notes after them.", "structure": {"cell": {"a": 4.963, "c": 13.244}, "sites": [["Ni", "3a", 0, 0, 0], ["Ni", "3a", 0, 0, 0.4997], ["Mn", "3a", 0, 0, 0.204], ["Ge", "3a", 0, 0, 0.7065], ["O", "9b", 0.0462, 0.3471, 0.7729], ["O", "9b", 0.0485, 0.6997, 0.2742]], "relaxed_in": "r²SCAN+U (U = 2.4 eV on Ni and 1.7 eV on Mn)", "starting_structure": "a calculated one from the Alexandria database"}, "values": {"magnetic_order": "ferrimagnetic", "kind_of_order_is_decided_in_this_method": false, "net_moment_μB_per_formula_unit": 1.0, "magnetisation_T": 0.12, "site_moments_μB": {"Ni1": 1.67, "Ni2": 1.68, "Mn": -2.62, "O1": 0.1, "O2": 0.09}, "list_of_orders": [{"order": "the ground state's order (spins opposed in all of the Mn–Ni1 pairs at 2.69 Å and all of the Mn–Ni2 pairs at 2.91 Å)", "energy_meV_per_magnetic_atom": -19.4}, {"order": "spins opposed in all of the Mn–Ni1 pairs at 2.69 Å and none of the Mn–Ni2 pairs at 2.91 Å", "energy_meV_per_magnetic_atom": -19.2}, {"order": "spins opposed in all of the Mn–Ni1 pairs at 2.69 Å and 2/3 of the Mn–Ni2 pairs at 2.91 Å", "energy_meV_per_magnetic_atom": -16.1}, {"order": "parallel spins", "energy_meV_per_magnetic_atom": 0}]}, "ground_state": {"method": "r²SCAN+U", "program": "dft", "energy_above_hull_meV_per_atom": 79}, "notes_on_the_results": {"notes": ["By their coarse meshes of k-points, the list's energies can be several meV off.", "The magnetic order is undecided, since the lowest states are too close to rank with confidence. One of them has a net moment of 3.0 μB per formula unit, and the values are for another. Spins are opposed in all of the Mn–Ni1 pairs at 2.70 Å and in all of the Mn–Ni2 pairs at 2.91 Å.", "This is the lowest state found from 17 collinear starts. The list's distances and energies, per Ni or Mn atom, are from rougher runs with fewer k-points, on the structure relaxed from parallel spins. With the two compared states relaxed and with the full k-points, this state lies 21 meV per Ni or Mn atom below parallel spins. The list leaves out further states, from −13.6 up."]}}